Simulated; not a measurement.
{"formula": "EuOI", "space_group": "P4/nmm", "property": "magnetic ordering temperature, exchange couplings and magnons", "method": {"name": "r²SCAN+U (U = 5.4 eV on Eu) linear response, with a classical Monte Carlo", "program": "The DFT code and UppASD 6.0.2", "known_error": "Our tests had too few crystals with such spins to give its error."}, "notes": ["These values belong to the calculated collinear order, which may well not be the real one, and another order would have others.", "The spins are turned slightly, with all the electrons free to relax, and the energy is mapped on E = −Σ J e·e over pairs of unit vectors, so a positive J favours parallel spins.", "The response is on a k-mesh of 216 points, with 72 empty bands and a smearing of 0.05 eV.", "The Curie–Weiss temperature is much rougher than an ordering temperature, and can have the wrong sign where couplings compete.", "The values leave out spin–orbit coupling.", "The remaining notes are on the crystal's structure and ground state.", "r²SCAN can make the volume of a compound of divalent Eu 5% too small. It also binds trivalent Eu too weakly, by about 0.6 eV for each Eu atom beyond its usual error, in our test against measurement."], "caution": "Some of these results are doubtful; see the notes after them.", "structure": {"origin_choice": 2, "cell": {"a": 3.98, "c": 9.267}, "sites": [["Eu", "2c", 0.25, 0.25, 0.1236], ["O", "2a", 0.75, 0.25, 0], ["I", "2c", 0.25, 0.25, 0.6694]], "relaxed_in": "r²SCAN+rVV10", "starting_structure": "a measured one from the Crystallography Open Database"}, "values": {"curie_temperature_K": null}, "ground_state": {"method": "r²SCAN+rVV10", "program": "dft", "energy_above_hull_meV_per_atom": 0, "magnetic_order": "ferromagnetic"}, "notes_on_the_results": {"notes": ["None of the figures below is given as a value, since its Eu has the moment of the trivalent ion, whose real orbital moment cancels its spin, so that the real crystal may lack the model's spins on Eu.", "In this calculation it is an insulator. Its spins are Eu 5.99 μB, with what they induce around them.", "The chief couplings in meV, each with the first atom's number of such neighbours: Eu–Eu −0.13 (4 at 3.63 Å), −0.40 (4 at 3.98 Å), −0.03 (4 at 5.63 Å).", "All of one atom's couplings add up to: Eu −2.26 meV. The model fades them out between 7 and 14 Å, and each sum is of the faded ones, though the chief couplings are given whole.", "Cooled in UppASD, the model ends in a spiral or canted state, 1.9 meV per spin below this order. In that state the Eu–Eu pairs at 3.63 Å that are parallel in this order have a mean cosine of 0.00, and the Eu–Eu pairs at 3.98 Å that are parallel in this order have a mean cosine of −1.00.", "In a classical Monte Carlo (UppASD) the cooled state orders at 2.3 K, against 5.7 K in mean field. That state isn't the collinear order that was calculated. Couplings from small turns may not hold so far from the calculated order, so they suggest only that turning some spins would lower it. In one direction its order has next to no stiffness, since its layers or chains are hardly coupled or since couplings cancel, and a lone layer or chain of such spins never quite orders. So the Monte Carlo's figure is only an estimate: the temperature at which the order spreads across the finite sample that was simulated, or across one of its layers. Whether and where the real crystal orders would depend on its anisotropy and on quantum fluctuations, which are left out. The Curie–Weiss temperature is −8.7 K.", "In our tests this response put near neighbours' couplings up to about 4 meV too far in favour of the order that it started from. With couplings as weak as these, that can decide whether the order is stable, and raise its temperature and its magnons' energies and speeds.", "The remaining notes are on the crystal's structure and ground state.", "Its Eu has a moment of about 6 μB, which marks it as trivalent, or nearly so. The real trivalent ion has no moment in its ground state, since its orbital moment, which is left out here, cancels its spin. r²SCAN+rVV10 also puts its one empty majority-spin 4f level at or just above the Fermi level, which closes any real gap or makes it far too narrow.", "r²SCAN puts europium's filled 4f states too high, which often closes a gap, and then makes its magnetic order unreliable. In that functional the crystal's electrons nearly fill whole bands, so the real one may well be a semiconductor.", "Spin–orbit coupling takes the ground state's density of states at the Fermi level from 0.68 to 0.99 per eV per atom. So large a change may come from a sharp peak, and is then unreliable.", "r²SCAN+rVV10 can choose the wrong magnetic order in a metal."]}, "run_times": {"this_property": ["r²SCAN+U single point (6 atoms, 100 k-points, spin-polarised, light settings): 7 s on 4 vCPUs (AMD EPYC).", "r²SCAN+U single point with exchange couplings (6 atoms, 216 k-points, spin-polarised): 72 s on 16 vCPUs (AMD EPYC).", "UppASD, classical Heisenberg Monte Carlo temperature scan with the model's ground state (2 spins and 154 couplings per cell, supercells of some thousands of spins): 42 s on 16 vCPUs (AMD EPYC).", "Together these used 31 vCPU-minutes."]}}